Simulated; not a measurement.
{"formula": "CsKGa2Cl8", "space_group": "R-3", "property": "spin–orbit splittings at the band edges", "method": {"name": "r²SCAN with spin–orbit coupling", "program": "dft", "known_error": "In our tests on 11 semiconductors with no atom heavier than tellurium, r²SCAN's split-off energies were typically 5% under the measured ones (in Carrier and Wei, arXiv:cond-mat/0403409), while its gaps are usually too narrow, and its spin splittings have had only one test against measurement (Sakano et al., arXiv:1205.3005)."}, "notes": ["The bands, and so the gap, were made self-consistent with spin–orbit coupling, with no atom moved.", "The crystal has an inversion, which with time reversal keeps every level twofold, so no band's spins are split.", "The remaining notes are on the crystal's structure and ground state.", "The gap of a halide in r²SCAN+rVV10 is typically 25 to 35% too narrow, by our tests."], "values": {"r²SCAN_gap_without_the_coupling_eV": 5.38, "r²SCAN_gap_with_the_coupling_eV": 5.34, "valence_top_at": "Γ", "conduction_bottom_at": "Γ", "valence_spin_splitting_meV": 0, "valence_spin_splitting_coefficient_α_eV_Å": 0, "conduction_spin_splitting_meV": 0, "conduction_spin_splitting_coefficient_α_eV_Å": 0}, "structure": {"cell": {"a": 6.654, "c": 28.151}, "sites": [["Cs", "3a", 0, 0, 0], ["K", "3b", 0, 0, 0.5], ["Ga", "6c", 0, 0, 0.2556], ["Cl", "6c", 0, 0, 0.3331], ["Cl", "18f", 0.0007, 0.387, 0.4369]], "relaxed_in": "r²SCAN+rVV10", "starting_structure": "a calculated one from the Alexandria database"}, "ground_state": {"method": "r²SCAN+rVV10", "program": "dft", "energy_above_hull_meV_per_atom": 5, "magnetic_order": "none"}, "notes_on_the_results": {"notes": ["Without the coupling, neither edge is a threefold level that lies clear of the other bands, so no split-off energy is given."]}, "run_times": {"this_property": ["r²SCAN single point, 2 runs (12 atoms): 4 s (32 k-points) and 22 s (108 k-points) on 4 vCPUs.", "r²SCAN single point with band energies (12 atoms, 32 k-points, bands at 50 k-points): 5 s on 16 vCPUs (Intel Xeon).", "r²SCAN single point with band energies (12 atoms, 32 k-points, bands at 3 k-points): 5 s on 4 vCPUs (AMD EPYC).", "r²SCAN+SOC single point with band energies (12 atoms, 32 k-points, with a search for the band edges over many further k-points): 5 s on 16 vCPUs (AMD EPYC).", "Together these used 4.7 vCPU-minutes."]}}